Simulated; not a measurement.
{"formula": "C7H14BrNO", "space_group": "P-1", "property": "band gap", "method": {"name": "HSE06, without phonons or spin–orbit coupling, but for the values that name the coupling", "program": "dft", "known_error": "In our tests on crystals of molecules or rare-gas atoms, HSE06's gap was 2 to 4.6 eV narrower than our G₀W₀'s and 3.8 narrower than one measured band gap, though 0.3 above one edge of absorption."}, "notes": ["The change that spin–orbit coupling makes to the gap is from HSE06 made self-consistent with it.", "Coordinates of k are in the reciprocal axes of the conventional cell."], "structure": {"cell": {"a": 7.273, "b": 7.72, "c": 8.375, "alpha": 67.62, "beta": 84.84, "gamma": 88.44}, "sites": [["C", "2i", 0.1623, 0.2636, 0.4588], ["C", "2i", 0.1889, 0.1025, 0.2504], ["C", "2i", 0.2161, 0.1303, 0.9433], ["C", "2i", 0.2209, 0.4487, 0.1494], ["C", "2i", 0.2344, 0.4285, 0.4914], ["C", "2i", 0.2912, 0.6042, 0.1962], ["C", "2i", 0.2927, 0.0985, 0.09], ["H", "2i", 0.0135, 0.2725, 0.4479], ["H", "2i", 0.0406, 0.1193, 0.2378], ["H", "2i", 0.0706, 0.1635, 0.9316], ["H", "2i", 0.0721, 0.4595, 0.1369], ["H", "2i", 0.1642, 0.4341, 0.6098], ["H", "2i", 0.1961, 0.1304, 0.5597], ["H", "2i", 0.2151, 0.9764, 0.3633], ["H", "2i", 0.2632, 0.7386, 0.095], ["H", "2i", 0.2953, 0.1202, 0.8311], ["H", "2i", 0.2924, 0.4508, 0.0288], ["H", "2i", 0.3833, 0.4125, 0.5066], ["H", "2i", 0.3958, 0.25, 0.3005], ["H", "2i", 0.4412, 0.591, 0.2057], ["H", "2i", 0.4392, 0.0678, 0.0985], ["O", "2i", 0.201, 0.6017, 0.3548], ["N", "2i", 0.2521, 0.2644, 0.2906], ["Br", "2i", 0.3077, 0.7666, 0.7107]], "relaxed_in": "r²SCAN+rVV10", "starting_structure": "a measured one from the Crystallography Open Database"}, "values": {"band_gap_eV": 5.2, "gap_type": "indirect", "valence_top_at": "zone-boundary point k = (0.5, 0, 0)", "conduction_bottom_at": "zone-boundary point k = (0, 0.5, 0)", "least_direct_gap_eV": 5.26, "least_direct_gap_at": "zone-boundary point k = (0.5, 0.5, 0.5)", "band_gap_with_spin_orbit_eV": 5.08, "least_direct_gap_with_spin_orbit_eV": 5.16}, "ground_state": {"method": "r²SCAN+rVV10", "program": "dft", "energy_above_hull_meV_per_atom": 183, "band_gap_eV": 4.23, "magnetic_order": "none"}, "notes_on_the_results": {"notes": ["The remaining notes are on the crystal's structure and ground state.", "Its volume ends 8% smaller than in the measured structure from which it began. The calculation leaves out thermal and zero-point expansion."]}, "run_times": {"this_property": ["HSE06 single point with band energies, 2 runs (48 atoms, bands at 9 k-points): 24 s (12 k-points) and 30 s (18 k-points) on 16 vCPUs (AMD EPYC).", "r²SCAN+SOC single point with band energies (48 atoms, 18 k-points, with a search for the band edges over many further k-points): 17 s on 16 vCPUs (AMD EPYC).", "HSE06+SOC single point with band energies (48 atoms, 12 k-points, bands at 5 k-points): 1.9 min on 16 vCPUs (AMD EPYC).", "r²SCAN single point, 2 runs (48 atoms): 7 s (24 k-points) and 13 s (96 k-points) on 16 vCPUs (AMD EPYC).", "r²SCAN single point with band energies, 3 runs (48 atoms, 24 k-points): from 9 s (bands at 15 k-points) to 16 s (bands at 106 k-points) on 16 vCPUs (AMD EPYC), summing to 38 s.", "Together these used 65 vCPU-minutes."]}}